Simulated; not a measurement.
{"film": "amorphous ZrO₂", "gas": "Ne", "method": "Plane-wave PAW DFT in VASP 6.6.1, at Γ, in fixed periodic cells with one neutral molecule or atom of the gas. The learned potential PET-MAD-S 1.6, with D3, proposed the sites and paths, and chose the optimiser's steps. Any structure here was then relaxed on r²SCAN+rVV10's own forces, with a cutoff of 400 eV and VASP's standard PAW datasets for most non-metals. Those settings also gave the vibrations, and leave multiple bonds such as N₂'s about 1% too long. Energies are single points at those structures, with more accurate datasets and a cutoff of 600 eV, in r²SCAN+rVV10, rev-vdW-DF2, PBE0-D3(BJ) and r²SCAN. The last lacks long-range dispersion, and any of them may prefer another site or path than the first's. Spin is assumed to be absent. Energies have no zero-point or thermal term, unless they say so.", "cells": "The film is modelled by 6 periodic cells, with no surface, which were chosen from 12 for a low energy and a wide gap. First the learned potential PET-MAD-S 1.6 quenched them from the melt at a median of about 70 K/ps, with springs to keep hot anions from pairing. r²SCAN, in an earlier build of our DFT code, then aged each by keeping whichever of over 100 local disturbances lowered it, and r²SCAN+rVV10 relaxed it to zero stress. This case tried 5 of them, with their atoms relaxed again in VASP.", "check_against_measurements": "This case has no verdict of its own. r²SCAN+rVV10's medians, with zero-point energy, were compared with measurements by marks that were set beforehand. For He, Ne, H₂, O₂, Ar and N₂ in plain, melt-quenched amorphous SiO₂ they're 0.07 eV from silica glass's heats of solution on average, and five bind too strongly. That passes the mark of 0.1 eV, but is 64% of their mean size, so it shows little more than that they're small. SiO₂ of ordinary density that was built by bond switching does the same.", "known_errors": "These are in r²SCAN+rVV10, with percentages of the values' mean size. A case's cells scatter by 0.12 eV (33%) on average, as a standard deviation, so a median of five is itself rough. In cells of 22 films, nearly all of light elements, eight k-points, relaxing at the final settings, or single points in a second code (our DFT code) each moved the value by at most 0.006 eV (under 2%) on average, as did eight copies of the cell with one molecule, in the learned potential. A harder search from another seed found a site more than 0.05 eV lower in 1 of 30 cells, by 0.38 eV (57% of that one).", "film_alone": {"atoms_in_a_cell": {"O": 72, "Zr": 36}, "density_g_per_cm3": 5.53, "median_gap_at_Γ_eV": {"r²SCAN+rVV10": 4.04, "rev-vdW-DF2": 3.6, "PBE0-D3(BJ)": 5.9, "r²SCAN": 4.06}}, "definitions": "A cell's energy of solution is that of moving one molecule or atom from the vacuum to the lowest site found in that cell, and is negative where it binds. The gas has to stay whole, with no new covalent bond, though it may bind to a metal's ion, and H₂O, NH₃, HF and H₂ to any cation. The potential relaxed it from dozens of starts in each cell, and r²SCAN+rVV10 from the lowest few of those. A real film also has rare sites that cells so small lack, which could hold the first of a gas more tightly. The gas's vibrations are harmonic, with the film held. One whose force constant is negative or under 0.05 eV/Å² is listed as soft, and is raised to that wherever it's used. The film's strain energy is that of its atoms as they stand, with the gas taken away, minus the relaxed film's. Two of the film's atoms count as bonded up to 0.33 Å beyond their covalent radii's sum, but not a metal to a metal, Si or Ge, nor two cations that only share an edge. A bond is listed as broken or made only if their distance also changes by more than 0.5 Å.", "cells_with_a_value": 5, "median_energy_of_solution_eV": {"r²SCAN+rVV10": 0.29, "rev-vdW-DF2": 0.44, "PBE0-D3(BJ)": 0.45, "r²SCAN": 0.44}, "methods_with_dispersion_agree": {"on_the_sign": true, "spread_eV": 0.16, "as_a_percent_of_r²SCAN+rVV10's": 55}, "r²SCAN+rVV10's_median_with_the_gas's_zero-point_energy_eV": 0.32, "by_cell": {"cell 1": {"energy_above_the_free_gas_eV": {"r²SCAN+rVV10": 0.57, "rev-vdW-DF2": 0.77, "PBE0-D3(BJ)": 0.8, "r²SCAN": 0.74}, "r²SCAN+rVV10": {"zero-point_energy_above_the_free_gas's_eV": 0.04, "gas's_wavenumbers_per_cm": [100, 210, 300], "nearest_contacts_Å": "Ne···O 2.39, Ne···O 2.45, Ne···O 2.56, Ne···Zr 2.66, Ne···O 2.68, Ne···O 2.73", "gas's_Bader_charge": -0.06, "from_its_centre_to_the_untouched_film's_nearest_atom_Å": 2.18, "film's_largest_move_Å": "O 0.22", "film's_strain_energy_eV": 0.13, "film's_bonds_changed": "none", "film's_atoms_within_4_Å_of_that_centre": "O -1.66 -1.28 1.16; O 0.78 0.63 -2.23; O 2.40 0.90 0.07; Zr -1.23 0.90 -2.18; O -0.43 2.50 -0.86; O 0.22 -0.61 2.65; O 1.84 -1.79 0.92; O -1.61 -1.16 -1.98; O 0.87 1.86 1.92; Zr 2.08 0.13 1.93; O -2.70 0.79 -0.80; Zr -0.02 -2.44 1.71; Zr 1.63 2.31 -1.18; O -1.91 1.92 1.76; Zr -2.99 -1.30 -0.47; O 1.19 -2.35 -2.06; Zr -1.74 0.13 2.88; Zr -0.42 3.27 1.13; O -0.10 -3.65 -0.05; Zr 2.08 -0.69 -3.01; Zr 2.45 -3.03 -0.57; O 3.44 -1.32 -1.56"}}, "cell 2": {"energy_above_the_free_gas_eV": {"r²SCAN+rVV10": 0.29, "rev-vdW-DF2": 0.44, "PBE0-D3(BJ)": 0.45, "r²SCAN": 0.44}, "r²SCAN+rVV10": {"zero-point_energy_above_the_free_gas's_eV": 0.03, "gas's_wavenumbers_per_cm": [150, 160, 210], "nearest_contacts_Å": "Ne···O 2.48, Ne···O 2.55, Ne···O 2.62, Ne···O 2.66, Ne···O 2.71, Ne···O 2.75", "gas's_Bader_charge": -0.05, "from_its_centre_to_the_untouched_film's_nearest_atom_Å": 2.28, "film's_largest_move_Å": "O 0.30", "film's_strain_energy_eV": 0.12, "film's_bonds_changed": "none", "film's_atoms_within_4_Å_of_that_centre": "O -1.58 -1.56 -1.10; O -0.67 2.22 1.07; O 0.68 -0.77 2.41; O 2.61 -0.53 -0.06; O 1.37 1.95 -1.28; O 0.86 -0.66 -2.52; Zr -1.25 -0.88 -2.86; O -3.06 -0.29 1.10; Zr 2.57 -0.38 2.01; Zr 0.04 3.27 -0.50; Zr -2.26 1.47 1.98; O 2.65 1.77 1.41; Zr 2.56 -1.66 -1.79; O 1.11 -3.08 -1.42; Zr -2.60 -2.42 0.40; O -2.77 0.67 -2.26; O -0.76 -3.50 0.84; Zr 0.06 -2.66 2.55; O -0.57 1.07 -3.54; Zr 3.39 1.42 -0.72; Zr 1.50 1.14 -3.28; O -1.50 3.19 -1.74"}}, "cell 3": {"energy_above_the_free_gas_eV": {"r²SCAN+rVV10": 0.31, "rev-vdW-DF2": 0.52, "PBE0-D3(BJ)": 0.49, "r²SCAN": 0.46}, "r²SCAN+rVV10": {"zero-point_energy_above_the_free_gas's_eV": 0.04, "gas's_wavenumbers_per_cm": [160, 200, 250], "nearest_contacts_Å": "Ne···Zr 2.52, Ne···O 2.53, Ne···O 2.55, Ne···O 2.58, Ne···O 2.65, Ne···O 2.70", "gas's_Bader_charge": -0.05, "from_its_centre_to_the_untouched_film's_nearest_atom_Å": 2.38, "film's_largest_move_Å": "O 0.18", "film's_strain_energy_eV": 0.06, "film's_bonds_changed": "none", "film's_atoms_within_4_Å_of_that_centre": "Zr 2.47 -0.08 -0.47; O 1.48 1.84 -0.90; O -1.49 -1.28 -1.63; O -1.96 -0.63 1.55; O -1.75 1.98 0.16; O -0.52 -2.48 0.92; O 2.10 -0.56 1.61; O -0.04 2.02 1.95; O 1.80 -2.12 -0.62; O 1.41 -0.52 -2.50; Zr 0.24 -2.18 -2.17; Zr -0.08 3.15 0.16; Zr -2.60 -1.87 0.05; Zr -2.00 1.24 2.26; Zr 1.48 -2.59 1.48; Zr -1.30 -2.03 2.99"}}, "cell 4": {"energy_above_the_free_gas_eV": {"r²SCAN+rVV10": 0.22, "rev-vdW-DF2": 0.4, "PBE0-D3(BJ)": 0.4, "r²SCAN": 0.38}, "r²SCAN+rVV10": {"zero-point_energy_above_the_free_gas's_eV": 0.03, "gas's_wavenumbers_per_cm": [100, 180, 250], "nearest_contacts_Å": "Ne···O 2.44, Ne···O 2.62, Ne···O 2.63, Ne···Zr 2.71, Ne···O 2.71, Ne···O 2.72", "gas's_Bader_charge": -0.05, "from_its_centre_to_the_untouched_film's_nearest_atom_Å": 2.37, "film's_largest_move_Å": "Zr 0.14", "film's_strain_energy_eV": 0.06, "film's_bonds_changed": "none", "film's_atoms_within_4_Å_of_that_centre": "O 2.36 0.59 0.21; O -2.46 0.86 0.20; O 0.85 -2.01 1.47; Zr -2.32 -1.25 0.64; O -1.97 -0.96 -1.59; O 0.09 0.51 -2.67; O -1.44 -0.44 2.29; Zr -1.85 1.18 -1.82; O -0.55 2.65 -1.00; O 2.43 -1.78 -0.79; Zr 2.72 -1.13 1.54; O -1.30 -3.07 0.45; O -0.90 2.73 1.75; Zr 0.83 -3.42 -0.11; Zr 0.91 2.56 -2.40; Zr 0.01 -1.31 3.38; O -0.43 -3.12 -1.85; Zr 3.36 0.02 -1.46; Zr -0.76 -1.55 -3.28; O 0.46 0.75 3.65; Zr -2.28 1.60 2.53; O 1.98 3.26 -0.57; Zr 0.31 3.88 0.71"}}, "cell 5": {"energy_above_the_free_gas_eV": {"r²SCAN+rVV10": 0.23, "rev-vdW-DF2": 0.41, "PBE0-D3(BJ)": 0.39, "r²SCAN": 0.38}, "r²SCAN+rVV10": {"zero-point_energy_above_the_free_gas's_eV": 0.03, "gas's_wavenumbers_per_cm": [110, 170, 250], "nearest_contacts_Å": "Ne···O 2.48, Ne···Zr 2.58, Ne···O 2.60, Ne···O 2.61, Ne···O 2.64, Ne···O 2.79", "gas's_Bader_charge": -0.05, "from_its_centre_to_the_untouched_film's_nearest_atom_Å": 2.32, "film's_largest_move_Å": "O 0.16", "film's_strain_energy_eV": 0.07, "film's_bonds_changed": "none", "film's_atoms_within_4_Å_of_that_centre": "O 1.97 0.91 -1.19; Zr -2.00 -0.28 1.62; O -2.57 0.25 -0.35; O 1.49 -2.14 0.20; O -0.11 -0.84 2.50; O -1.43 1.73 1.66; O -1.14 -2.39 -0.99; Zr -1.84 2.43 -0.24; Zr 2.72 -1.03 -1.24; O -1.12 2.10 -2.09; O 0.18 3.17 -0.27; O 2.63 0.54 1.95; Zr 0.82 2.42 -2.17; O 1.31 -1.85 -2.60; Zr -2.60 -1.18 -1.94; O -1.09 -0.73 -3.35; Zr 0.64 -3.41 -1.33; Zr 3.31 1.95 0.15; Zr 1.61 -0.06 3.51; O -2.44 -2.12 2.27"}}}, "run_times": ["r²SCAN+rVV10 relaxation and vibrations of the free gas, in VASP (1 atoms): 50 s on 16 vCPUs (AMD EPYC).", "single points in r²SCAN+rVV10, then rev-vdW-DF2, then r²SCAN, then PBE0-D3(BJ), in VASP, 16 runs (1 to 109 atoms): 209 to 5,860 s each on 16 vCPUs (AMD EPYC, Intel Xeon).", "r²SCAN+rVV10 relaxation of the film alone, in VASP, 10 runs (108 atoms): 256 to 1,742 s each on 16 vCPUs (AMD EPYC, Intel Xeon).", "the search for sites and paths with the learned potential PET-MAD-S 1.6, 5 runs (109 atoms): 1,766 to 6,416 s each on 16 vCPUs (AMD EPYC, Intel Xeon).", "r²SCAN+rVV10 relaxation of the gas at a site, in VASP, 14 runs (109 atoms): 206 to 511 s each on 16 vCPUs (AMD EPYC, Intel Xeon).", "r²SCAN+rVV10 search for the saddle at a top, in VASP, 41 runs (109 atoms): 432 to 4,013 s each on 16 vCPUs (AMD EPYC, Intel Xeon).", "r²SCAN+rVV10 relaxations from both sides of the highest top, in VASP, 5 runs (109 atoms): 1,771 to 3,700 s each on 16 vCPUs (AMD EPYC, Intel Xeon).", "single points in r²SCAN+rVV10, in VASP, 10 runs (108 atoms): 359 to 578 s each on 16 vCPUs (AMD EPYC, Intel Xeon).", "r²SCAN+rVV10 vibrations of the gas in the held film, in VASP, 10 runs (109 atoms): 485 to 870 s each on 16 vCPUs (AMD EPYC, Intel Xeon)."]}